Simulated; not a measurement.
{"reaction": "SbH2Et → SbH2 + Et", "what": "Loss of Et from ethyldihydridoantimony as a radical, in the gas", "ligands": {"Et": "ethyl"}, "about": "Each species is calculated as one uncharged molecule in vacuum, in its lowest form found, whatever its form in a real solid, liquid or vapour. Molecules are chosen to fill series, and some have never been made.", "series": ["Loss of Et from MH2Et as a radical, in the gas", "Loss of X from SbH2X as a radical, in the gas", "Loss of Et from SbEtZ2 as a radical, in the gas"], "method": {"program": "The DFT code, in Gaussian basis sets, with all electrons and scalar relativity (X2C).", "structures": "Shapes, conformers and spins were searched with the learned potential OrbMol-v2. The lowest few of each spin were then relaxed in PBE0-D3(BJ), which also gave the harmonic vibrations. That used x2c-TZVPPall on C and H, and the energies' basis on other atoms.", "energies": "Single points on those structures, each with a search for lower electronic states, in x2c-TZVPPall (quadruple zeta from K on) with added diffuse functions, and with no counterpoise correction. Open shells are unrestricted, and so is a singlet where that lowers it. Each species has the spin that is lowest in ωB97M-V, which is the main method. ωB97M(2) is a double hybrid.", "CCSD(T)": "On restricted Hartree–Fock orbitals, in x2c-TZVPPall, plus MP2's change on going to x2c-QZVPPall with added diffuse functions. Hf to Hg instead have cc-pwCVTZ-PP and cc-pwCVQZ-PP, with core potentials. The valence is correlated, with any shells just under it, and the rest is frozen. It isn't extrapolated to a complete basis.", "thermal_terms": "An ideal gas at 1 bar, of rigid rotors with PBE0-D3(BJ)'s unscaled harmonic vibrations. The entropy of modes under about 100 cm⁻¹ is damped by Grimme's formula. Only one conformer counts, so entropies and free energies of floppy molecules are rough. All the methods share these terms, and the spin–orbit shift.", "charges_and_bond_orders": "Intrinsic charges and spin populations come from the DFT code's own form of intrinsic atomic orbitals, and bond orders are Wiberg–Mayer indices in similar orbitals.", "spin_orbit_coupling": "Its shift is that of self-consistent two-component PBE0, in a triple-zeta basis with spin–orbit core potentials on heavy atoms. A light degenerate radical has its first-order lowering instead, and a free F, Cl or Br atom has its hydride's shift plus that lowering (an atom's from the DFT code's built-in PBE atom)."}, "check_against_measurements": "On 36 measured main-group bond enthalpies (nearly all to H, halogens or alkyls, and none of them to Ga or In), ωB97M-V is off by a mean of 10 kJ/mol (3.1%), and passes the marks that were set beforehand. Its changes between like molecules are 18% off, and 40 of the 40 clear ones have the right sign. The other methods' mean errors are PBE0-D3(BJ) 4.7% on 39, r²SCAN-D4 5.4% on 39, ωB97M(2) 3.3%, CCSD(T) 3.3% on 38. Cases that the two ωB97M functionals were probably fitted to don't count for those.", "check_of_the_search": "Of 139 random reactions that were searched again, with 2.5 times the effort and other random starts, 0 of 263 species and 2 of 32 saddles came out over 4 kJ/mol lower. The largest fall in a barrier was 41 kJ/mol (13%). The reaction enthalpies moved by a mean of 0.1 kJ/mol (0.04%). That leaves out 1 whose repeat hadn't ended.", "products_less_reactants": {"enthalpy_at_298_K_kJ_per_mol": {"ωB97M-V": 222.8, "PBE0-D3(BJ)": 219.2, "r²SCAN-D4": 201.9, "ωB97M(2)": 231.6, "CCSD(T)": 226.8}, "agreement": "The 5 values agree on its sign. They span 30 kJ/mol, or 13% of ωB97M-V's.", "its_parts_kJ_per_mol": {"ωB97M-V electronic energy": 239.6, "spin–orbit shift": -0.8, "PBE0-D3(BJ) zero-point energy": -22.1, "heating to 298 K": 6.2}, "PBE0-D3(BJ)_entropy_at_298_K_J_per_mol_K": 175, "ωB97M-V_Gibbs_energy_at_1_bar_kJ_per_mol": {"298 K": 171, "500 K": 135, "700 K": 100}, "D3(BJ)_dispersion's_part_of_PBE0's_value_kJ_per_mol": 8.8}, "the_broken_bond_in_PBE0-D3(BJ)": {"ligand": "Et", "distances_Å": {"Sb–C": 2.169}, "bond_order": 0.96, "relaxed_force_constant_N_per_m": 195, "ligand's_intrinsic_charge_e": -0.19, "ligand's_Bader_charge_e": -0.3, "electronic_energy_to_part_the_unrelaxed_fragments_kJ_per_mol": 266, "their_relaxation_afterwards_kJ_per_mol": {"the rest": 0, "the ligand": -30}}, "ceilings_on_the_rate": {"method": "A rough ceiling, as no path was searched: the equilibrium constant, times the rate at which the two products would rejoin if every collision of hard spheres 5 Å across did so, and at most kT/h. A barrier to rejoining, a change of spin or the need to line up makes the real rate lower, perhaps by powers of ten. It's the forward rate alone, in the high-pressure limit, so a small molecule at a reactor's pressure can be far slower, and a surface far faster. The rates aren't checked against measurements, and an error of 10 kJ/mol changes one 8-fold at 300 °C. The methods share their entropies, whose error can be tenfold too, and isn't in the spread.", "200 °C": {"log10_of_the_rate_per_s": {"ωB97M-V": -5.5, "PBE0-D3(BJ)": -5.1, "r²SCAN-D4": -3.2, "ωB97M(2)": -6.5, "CCSD(T)": -6.0}, "spread_across_methods_in_powers_of_ten": 3.3, "in_ωB97M-V": {"set_by": "the products' parting", "ΔH_kJ_per_mol": 223, "log10_of_the_prefactor_of_exp(−ΔH/RT)_per_s": 19.1}}, "300 °C": {"log10_of_the_rate_per_s": {"ωB97M-V": -1.3, "PBE0-D3(BJ)": -1.0, "r²SCAN-D4": 0.6, "ωB97M(2)": -2.1, "CCSD(T)": -1.7}, "spread_across_methods_in_powers_of_ten": 2.7, "in_ωB97M-V": {"set_by": "the products' parting", "ΔH_kJ_per_mol": 223, "log10_of_the_prefactor_of_exp(−ΔH/RT)_per_s": 19.0}}, "400 °C": {"log10_of_the_rate_per_s": {"ωB97M-V": 1.7, "PBE0-D3(BJ)": 2.0, "r²SCAN-D4": 3.3, "ωB97M(2)": 1.0, "CCSD(T)": 1.4}, "spread_across_methods_in_powers_of_ten": 2.3, "in_ωB97M-V": {"set_by": "the products' parting", "ΔH_kJ_per_mol": 222, "log10_of_the_prefactor_of_exp(−ΔH/RT)_per_s": 18.9}}}, "species": [{"species": "SbH2Et", "name": "ethyldihydridoantimony", "formula": "C2H7Sb", "spin": "singlet", "starts_relaxed": {"by the learned potential": 24, "by DFT, until clearly higher": 2}, "in_PBE0-D3(BJ)": {"bonds_to_the_centre": [{"ligand": "H", "count": 2, "distances_Å": {"Sb–H": 1.712}, "bond_order": 0.97, "relaxed_force_constant_N_per_m": 223, "ligand's_intrinsic_charge_e": -0.11}, {"ligand": "Et", "count": 1, "distances_Å": {"Sb–C": 2.169}, "bond_order": 0.96, "relaxed_force_constant_N_per_m": 195, "ligand's_intrinsic_charge_e": -0.19}], "angles_degrees": {"C–Sb–H": [94], "H–Sb–H": [91]}, "centre's_charge_e": {"intrinsic": 0.4, "Bader": 0.98}, "dipole_moment_D": 0.93, "highest_filled_level_eV": -6.9, "orbital_gap_eV": 6.4, "zero_point_energy_kJ_per_mol": 206.3, "entropy_at_298_K_J_per_mol_K": 315, "strongest_harmonic_infrared_bands_[cm⁻¹,km/mol]": [[640, 29], [830, 32], [1946, 336], [3034, 42], [3103, 24]], "atoms_Å": "Sb 0.000 0.000 0.000; H 0.227 -1.697 0.000; H -1.416 -0.157 -0.950; C -2.169 -1.062 1.994; C -1.089 -0.004 1.876; H -1.754 -2.066 1.891; H -2.928 -0.943 1.218; H -2.672 -1.008 2.964; H -1.501 1.002 1.981; H -0.332 -0.116 2.655"}}, {"species": "SbH2", "name": "antimony dihydride", "formula": "H2Sb", "spin": "doublet", "⟨S²⟩_in_ωB97M-V": 0.754, "starts_relaxed": {"by the learned potential": 8, "by DFT, until clearly higher": 3}, "in_PBE0-D3(BJ)": {"bonds_to_the_centre": [{"ligand": "H", "count": 2, "distances_Å": {"Sb–H": 1.712}, "bond_order": 0.99, "relaxed_force_constant_N_per_m": 225, "ligand's_intrinsic_charge_e": -0.09}], "angles_degrees": {"H–Sb–H": [90]}, "centre's_charge_e": {"intrinsic": 0.17, "Bader": 0.66}, "centre's_intrinsic_spin_population": 1.05, "dipole_moment_D": 0.24, "highest_filled_level_eV": -6.38, "orbital_gap_eV": 3.27, "zero_point_energy_kJ_per_mol": 28.4, "entropy_at_298_K_J_per_mol_K": 235, "strongest_harmonic_infrared_bands_[cm⁻¹,km/mol]": [[839, 34], [1955, 329]], "atoms_Å": "Sb 0.000 0.000 0.000; H -0.379 -0.362 1.630; H 1.387 -0.999 0.090"}}, {"species": "Et", "name": "ethyl radical", "formula": "C2H5", "smiles": "[CH2]C", "spin": "doublet", "⟨S²⟩_in_ωB97M-V": 0.753}], "run_times": ["search over shapes, conformers and spins, with the learned potential OrbMol-v2, 3 runs (3 to 10 atoms): 14 to 30 s each on 4 vCPUs (AMD EPYC, Intel Xeon).", "PBE0-D3(BJ) relaxations and vibrations, in the DFT code, 3 runs (3 to 10 atoms): 20 to 129 s each on 4 vCPUs (AMD EPYC).", "single points in four functionals, with PBE0's charges and bond orders, in the DFT code, 3 runs (3 to 10 atoms): 16 to 78 s each on 4 vCPUs (AMD EPYC).", "PBE0 single points without and with spin–orbit coupling, in the DFT code, 3 runs (3 to 10 atoms): 6 to 8 s each on 4 vCPUs (AMD EPYC).", "CCSD(T) in a triple-zeta basis, and MP2 in a quadruple-zeta one, in the DFT code (10 atoms): 32 s on 8 vCPUs (AMD EPYC).", "CCSD(T) in a triple-zeta basis, and MP2 in a quadruple-zeta one, in the DFT code, 2 runs (3 to 7 atoms): 6 to 9 s each on 4 vCPUs (AMD EPYC).", "PBE0-D3(BJ) single points of the two unrelaxed fragments, in the DFT code (3 atoms): 7 s on 4 vCPUs (AMD EPYC)."]}